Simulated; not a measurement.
{"material": "amorphous SiO₂/largely crystalline HfO₂ with an oxide layer of 75% Nb and 25% Ba", "family": "dipole layers between amorphous silica and largely crystalline hafnia", "design": {"dopant": "Nb", "codopant": "Ba", "share": 25}, "added_cations_1e14_per_cm2": {"Ba": 1.81, "Nb": 5.44}, "method": "Learned potentials made this structure. NEP89 quenched the two films, and PET-MAD relaxed them, and then, with every mass set to 25 u, melted the middle of the stack at 5000 K, held it at 3200 K for 4.5 ps, cooled it to 1400 K in 9 ps and then to 100 K, and relaxed it. r²SCAN at 500 eV (PAW, Γ point, dipole correction) then relaxed it for up to 12 steps, towards 0.12 eV/Å. Atoms tagged 0 stayed where the potentials put them, and those tagged 2 moved as one body. The undoped stacks' and crystalline oxides' values were calculated beforehand in the DFT code, with the same PAW files. A threshold shift is the vacuum step of a blank, which is the same stack with a layer of HfO₂, less this stack's.", "check_against_measurements": "This method missed its check: for six elements, differences between mean shifts were 0.32 V off, where 0.25 was allowed and predicting no change gives 0.44. That supports a large change's direction, and not its size. The other quantities are unchecked. No measured shift was compared for Ba. No measured shift was compared for Nb.", "limits": "There is no silicon channel, gate metal or fixed charge, and the layer was put at the interface by hand. The potentials have no explicit long-range electrostatics. PET-MAD's energies favour large dipoles more than r²SCAN's do, so it probably exaggerates differences between layers. The slab's free faces can set its gap. The melt's height is fixed by an assumed volume for each oxide, which the added thickness mostly repeats.", "note": "This is one small glass. Its step scatters from glass to glass by 0.6 to 1.2 V, depending on the layer, so only the mean of many is a prediction. A state's shares are as the DFT code divides it among the atoms, and another division would give other shares.", "zero_of_the_shifts": "The blank only adds HfO₂ to HfO₂, which should shift nothing, yet its vacuum step lies 0.26 ± 0.05 V from that of the stack with no layer, for an unknown cause. So the zero of these shifts is unsure by about that much, and those from the blank were mostly more negative than the measured ones.", "threshold_shift_of_all_cells_V": {"mean": -0.672, "standard_error": 0.066, "cells": 127, "mean_from_the_stack_with_no_layer": -0.406}, "r2SCAN": {"vacuum_step_hafnia_less_silica_eV": -2.167, "slab_gap_eV": 2.668, "highest_filled_state_shares": {"O": 0.92, "Si": 0.04, "Hf": 0.0, "Nb": 0.0, "Ba": 0.04}, "lowest_empty_state_shares": {"O": 0.33, "Si": 0.0, "Hf": 0.06, "Nb": 0.62, "Ba": 0.0}, "threshold_shift_V": 0.706, "largest_force_left_eV_per_angstrom": 0.066, "dopants": {"Ba": {"effective_coordination_number": 4.88, "oxygen_bond_angstrom": 2.678, "share_of_its_oxygens_on_Si": 0.36, "share_of_its_oxygens_on_Hf": 0.64}, "Nb": {"effective_coordination_number": 4.68, "oxygen_bond_angstrom": 1.929, "share_of_its_oxygens_on_Si": 0.17, "share_of_its_oxygens_on_Hf": 0.72}}, "Si_O_Si_bridges": 43, "oxygens_on_one_Si": 10, "O_O_bonds": 0}, "structure_from_the_learned_potentials": {"cell_angstrom": [10.5, 10.5, 30.0], "elements": "O Si O O O O O O O O O O O Si Si Si O O Si Si O O O O Si Si O Si Si O Si O Si O O O O Si O Si Si O O O Si O O O O O Si O O O O O O O Si O Si O Si O O Si Si Si Si O O O Hf O O Hf Hf O O O O O O O O O O O O Hf O O O Hf O Hf O O O O O O Hf O Hf O O Hf Hf Hf O O Hf O O O Hf Hf O O O O Hf O Hf Hf O Hf O Hf O Hf O O Hf Hf O O O Hf O O O Hf O O Nb Nb O O O O Ba Nb O O O Nb Nb O O O Ba O O Nb O O O", "tags": "0110011100010000110011011111000110010011100000101001011000011110001100111112112222211121222111121121222111221121222211221121212211222112221112121111111111111111111111111", "positions_angstrom": [[9.02, 7.674, 6.205], [7.574, 7.807, 12.3], [3.021, 5.317, 10.08], [6.569, 7.898, 8.815], [5.704, 0.952, 7.857], [2.89, 7.724, 10.944], [6.586, 6.621, 12.611], [2.597, 1.809, 9.711], [7.184, 9.766, 6.267], [5.627, 4.313, 5.639], [6.888, 3.154, 7.524], [1.324, 3.65, 11.276], [9.786, 10.264, 6.165], [10.114, 6.482, 6.543], [3.222, 9.884, 6.485], [6.782, 3.162, 5.896], [8.813, 7.613, 13.288], [9.456, 4.861, 15.542], [4.653, 4.762, 6.905], [9.652, 3.538, 6.18], [5.493, 5.841, 10.35], [0.388, 7.082, 14.659], [3.261, 10.345, 8.037], [5.968, 2.462, 9.926], [5.935, 5.209, 13.053], [2.149, 6.639, 10.035], [1.8, 9.922, 10.31], [0.157, 5.524, 14.589], [9.175, 4.836, 8.802], [6.327, 1.685, 5.405], [5.993, 0.391, 6.333], [7.724, 10.212, 10.338], [2.316, 9.075, 11.587], [0.166, 2.249, 6.038], [3.303, 5.57, 6.48], [10.459, 4.903, 13.041], [5.41, 5.811, 7.871], [2.508, 6.942, 6.897], [7.459, 1.6, 11.995], [6.13, 2.479, 11.582], [7.79, 8.794, 9.546], [2.224, 7.022, 8.49], [3.272, 8.268, 6.405], [9.987, 6.098, 8.135], [8.67, 9.215, 6.696], [1.891, 0.118, 5.864], [8.179, 7.753, 10.759], [4.352, 3.371, 7.741], [9.268, 10.417, 12.815], [10.084, 5.055, 5.733], [0.534, 0.724, 6.568], [9.62, 4.432, 10.325], [1.067, 7.062, 6.186], [2.391, 1.713, 12.377], [6.444, 4.0, 12.043], [8.748, 9.251, 8.317], [8.274, 3.358, 5.324], [9.363, 3.619, 7.763], [5.638, 2.512, 8.33], [4.006, 3.427, 11.087], [7.878, 0.039, 11.954], [4.344, 5.434, 12.607], [0.262, 4.853, 11.396], [4.597, 10.316, 5.765], [0.81, 0.624, 8.197], [6.348, 6.304, 9.071], [2.582, 2.652, 11.087], [4.272, 5.039, 11.04], [2.168, 0.381, 9.087], [7.698, 5.417, 9.066], [8.525, 5.563, 18.573], [0.77, 6.289, 10.826], [9.066, 10.124, 20.517], [7.599, 3.183, 17.26], [5.74, 8.766, 19.14], [2.066, 0.83, 24.243], [3.81, 2.234, 18.729], [0.326, 0.841, 20.485], [3.815, 7.229, 24.675], [3.815, 10.036, 24.616], [7.314, 10.038, 24.624], [7.317, 1.979, 24.674], [3.816, 4.787, 24.621], [7.28, 3.558, 20.951], [7.413, 6.103, 20.833], [3.795, 8.891, 20.892], [9.056, 4.833, 22.667], [0.236, 3.615, 21.06], [9.065, 7.554, 22.86], [9.065, 0.832, 24.246], [5.564, 10.081, 22.662], [9.688, 9.64, 15.788], [0.683, 6.848, 17.496], [5.543, 10.197, 20.531], [2.067, 0.917, 18.674], [2.066, 6.081, 24.248], [5.596, 0.886, 18.763], [3.142, 3.997, 17.645], [9.055, 10.082, 22.662], [7.055, 0.103, 16.553], [7.314, 4.789, 24.629], [5.565, 4.833, 22.667], [5.567, 0.832, 24.247], [7.319, 0.85, 20.747], [5.685, 4.876, 20.57], [2.273, 3.033, 19.801], [3.816, 1.977, 24.674], [0.317, 3.418, 23.148], [10.166, 8.801, 13.918], [3.903, 7.832, 18.745], [2.063, 4.829, 22.665], [5.035, 10.446, 14.772], [3.818, 8.667, 23.145], [2.067, 2.302, 22.856], [5.566, 7.554, 22.862], [2.063, 10.078, 22.661], [0.565, 7.549, 19.341], [0.553, 2.362, 19.051], [0.314, 10.036, 24.613], [0.317, 7.229, 24.674], [7.416, 8.819, 20.965], [3.847, 4.329, 21.095], [0.316, 8.666, 23.144], [3.758, 0.884, 20.551], [7.316, 3.422, 23.151], [9.053, 4.812, 20.512], [7.317, 7.23, 24.676], [3.817, 3.418, 23.147], [0.106, 6.152, 20.667], [7.233, 2.187, 19.219], [0.318, 1.978, 24.673], [9.064, 6.083, 24.251], [5.568, 2.304, 22.862], [3.456, 6.646, 17.096], [7.292, 7.43, 19.319], [5.567, 6.082, 24.252], [9.066, 2.306, 22.86], [0.315, 4.787, 24.619], [2.065, 8.933, 19.05], [1.903, 4.823, 20.595], [0.628, 4.48, 18.477], [2.066, 7.552, 22.858], [3.625, 9.687, 12.316], [7.315, 8.671, 23.148], [9.206, 8.559, 19.051], [0.396, 8.945, 20.997], [2.097, 10.326, 20.371], [9.21, 4.081, 17.291], [6.941, 9.304, 12.546], [1.16, 8.951, 12.666], [5.423, 6.328, 19.15], [4.097, 9.296, 17.288], [0.343, 2.005, 14.162], [1.991, 5.446, 17.176], [5.058, 1.727, 12.569], [2.412, 0.73, 14.692], [7.541, 7.989, 17.268], [5.107, 0.152, 16.604], [8.467, 9.582, 17.184], [6.183, 4.84, 14.54], [9.091, 3.092, 19.282], [1.464, 4.856, 15.4], [5.512, 4.868, 16.729], [10.33, 2.552, 17.062], [8.683, 0.495, 18.615], [3.748, 0.641, 13.466], [2.465, 6.428, 19.497], [5.521, 3.405, 19.135], [4.264, 1.793, 16.792]]}, "structure_after_r2SCAN": {"cell_angstrom": [10.5, 10.5, 30.0], "elements": "O Si O O O O O O O O O O O Si Si Si O O Si Si O O O O Si Si O Si Si O Si O Si O O O O Si O Si Si O O O Si O O O O O Si O O O O O O O Si O Si O Si O O Si Si Si Si O O O Hf O O Hf Hf O O O O O O O O O O O O Hf O O O Hf O Hf O O O O O O Hf O Hf O O Hf Hf Hf O O Hf O O O Hf Hf O O O O Hf O Hf Hf O Hf O Hf O Hf O O Hf Hf O O O Hf O O O Hf O O Nb Nb O O O O Ba Nb O O O Nb Nb O O O Ba O O Nb O O O", "tags": "0110011100010000110011011111000110010011100000101001011000011110001100111112112222211121222111121121222111221121222211221121212211222112221112121111111111111111111111111", "positions_angstrom": [[9.02, 7.674, 6.205], [7.764, 7.778, 12.284], [3.085, 5.455, 10.228], [6.569, 7.898, 8.815], [5.704, 0.952, 7.857], [2.91, 7.827, 10.995], [6.752, 6.631, 12.672], [2.7, 1.809, 9.608], [7.184, 9.766, 6.267], [5.627, 4.313, 5.639], [6.888, 3.154, 7.524], [1.403, 3.639, 11.068], [9.786, 10.264, 6.165], [10.114, 6.482, 6.543], [3.222, 9.884, 6.485], [6.782, 3.162, 5.896], [9.082, 7.546, 13.159], [9.84, 4.942, 15.432], [4.653, 4.762, 6.905], [9.652, 3.538, 6.18], [5.54, 5.943, 10.398], [0.785, 7.084, 14.387], [3.261, 10.345, 8.037], [6.065, 2.405, 9.905], [6.248, 5.12, 12.955], [2.191, 6.744, 10.062], [1.788, 9.978, 10.34], [0.532, 5.529, 14.434], [9.175, 4.836, 8.802], [6.327, 1.685, 5.405], [5.993, 0.391, 6.333], [7.7, 10.189, 10.323], [2.544, 9.268, 11.581], [0.166, 2.249, 6.038], [3.303, 5.57, 6.48], [10.715, 4.83, 12.958], [5.41, 5.811, 7.871], [2.508, 6.942, 6.897], [7.64, 1.567, 11.98], [6.392, 2.52, 11.508], [7.79, 8.778, 9.525], [2.224, 7.022, 8.49], [3.272, 8.268, 6.405], [9.987, 6.098, 8.135], [8.67, 9.215, 6.696], [1.891, 0.118, 5.864], [8.25, 7.74, 10.71], [4.352, 3.371, 7.741], [9.493, 10.351, 12.638], [10.084, 5.055, 5.733], [0.534, 0.724, 6.568], [9.65, 4.446, 10.318], [1.067, 7.062, 6.186], [2.576, 1.764, 12.254], [6.766, 4.063, 11.797], [8.748, 9.251, 8.317], [8.274, 3.358, 5.324], [9.363, 3.619, 7.763], [5.638, 2.512, 8.33], [4.103, 3.479, 10.937], [8.036, -0.003, 11.902], [4.609, 5.281, 12.669], [0.369, 4.848, 11.299], [4.597, 10.316, 5.765], [0.81, 0.624, 8.197], [6.348, 6.304, 9.071], [2.698, 2.69, 10.947], [4.372, 5.074, 11.083], [2.168, 0.381, 9.087], [7.698, 5.417, 9.066], [9.016, 5.539, 18.386], [0.798, 6.335, 10.798], [9.567, 10.123, 20.293], [8.068, 3.156, 17.07], [6.25, 8.761, 18.927], [2.578, 0.84, 24.015], [4.325, 2.241, 18.488], [0.827, 0.831, 20.227], [4.327, 7.239, 24.447], [4.327, 10.046, 24.388], [7.826, 10.048, 24.395], [7.829, 1.989, 24.446], [4.328, 4.797, 24.393], [7.785, 3.554, 20.732], [7.92, 6.096, 20.63], [4.295, 8.896, 20.665], [9.568, 4.843, 22.439], [0.754, 3.609, 20.836], [9.576, 7.564, 22.632], [9.577, 0.842, 24.018], [6.076, 10.091, 22.434], [10.13, 9.657, 15.592], [1.168, 6.846, 17.275], [6.051, 10.199, 20.299], [2.577, 0.914, 18.426], [2.578, 6.091, 24.02], [6.095, 0.891, 18.577], [3.634, 3.994, 17.42], [9.566, 10.092, 22.434], [7.492, 0.04, 16.283], [7.825, 4.799, 24.401], [6.076, 4.843, 22.438], [6.079, 0.842, 24.019], [7.834, 0.848, 20.55], [6.192, 4.872, 20.342], [2.789, 3.015, 19.585], [4.327, 1.987, 24.445], [0.828, 3.428, 22.92], [10.434, 8.782, 13.761], [4.404, 7.83, 18.507], [2.575, 4.839, 22.437], [5.332, 10.382, 14.511], [4.329, 8.677, 22.917], [2.578, 2.312, 22.628], [6.078, 7.564, 22.634], [2.575, 10.088, 22.432], [1.063, 7.543, 19.124], [1.075, 2.36, 18.807], [0.825, 10.046, 24.385], [0.828, 7.239, 24.445], [7.927, 8.819, 20.746], [4.356, 4.334, 20.865], [0.828, 8.676, 22.916], [4.247, 0.877, 20.33], [7.828, 3.432, 22.922], [9.566, 4.794, 20.299], [7.829, 7.24, 24.448], [4.328, 3.428, 22.919], [0.613, 6.142, 20.438], [7.724, 2.174, 19.008], [0.829, 1.988, 24.444], [9.576, 6.093, 24.023], [6.08, 2.314, 22.634], [3.944, 6.641, 16.874], [7.788, 7.421, 19.128], [6.079, 6.092, 24.023], [9.578, 2.316, 22.631], [0.826, 4.797, 24.391], [2.568, 8.926, 18.825], [2.414, 4.812, 20.355], [1.129, 4.471, 18.272], [2.578, 7.562, 22.63], [3.942, 9.934, 12.03], [7.827, 8.681, 22.92], [9.707, 8.554, 18.832], [0.901, 8.943, 20.772], [2.606, 10.324, 20.129], [9.669, 4.061, 17.118], [7.164, 9.274, 12.596], [1.578, 9.317, 12.854], [5.916, 6.333, 18.95], [4.582, 9.302, 17.089], [0.622, 1.932, 14.012], [2.468, 5.449, 16.962], [5.288, 2.042, 12.632], [2.867, 1.058, 14.672], [8.032, 7.941, 17.062], [5.559, 0.133, 16.301], [8.907, 9.556, 16.985], [6.656, 4.572, 14.352], [9.6, 3.059, 19.08], [1.86, 4.872, 15.21], [6.006, 4.894, 16.527], [10.814, 2.558, 16.837], [9.12, 0.463, 18.388], [4.031, 0.822, 13.329], [2.956, 6.425, 19.26], [6.024, 3.413, 18.914], [4.828, 1.81, 16.566]]}, "run_times": ["melt and quench of 2 cells with the learned potential PET-MAD, 64 runs (169 atoms): 2,236 to 5,344 s each on 4 vCPUs (AMD EPYC, Intel Xeon).", "r²SCAN relaxation, 127 runs (169 atoms): 127 to 1,087 s each on 16 vCPUs (AMD EPYC, Intel Xeon).", "HSE06 single point, 4 runs (169 atoms): 777 to 958 s each on 16 vCPUs (Intel Xeon)."]}